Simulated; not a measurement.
{"formula": "CaSc3Pd4", "space_group": "R-3m", "property": "optical response and colour of a metal", "method": {"name": "r²SCAN", "program": "dft", "known_error": "In our tests on 21 metals, its reflectance near 633 nm missed the measured one by 4 percentage points in the median, but by 19 to 28 in copper, TiN and AuAl₂, and in an earlier test by 38 in VN."}, "notes": ["The spectrum is that of independent particles, without local fields or spin–orbit coupling. The free electrons' damping isn't calculated, but taken as 0.1 eV. The transitions between bands are smeared by 0.1 eV, and their lifetimes, which would smooth peaks and dips, are left out.", "A reflectance is a flat surface's at normal incidence, and the colour is that of its mirror reflection in daylight. They and ε are means over polarisations. The film is free-standing and has that mean ε, and the sunlight is AM1.5G. The sphere is far smaller than the wavelength, and a value for a range is a mean over photon energy.", "The lowest plasmon is taken as the first energy at which ε₁ rises through zero with an ε₂ under 2, or under 5 if that zero is sharp. The strongest peak of energy loss can lie far higher. Over 8 eV ε₁ often grazes zero, so the plasmon can be many eV wide, and another zero could have counted. Its energy hasn't been tested against measurement."], "structure": {"cell": {"a": 4.686, "c": 23.712}, "sites": [["Ca", "3a", 0, 0, 0], ["Sc", "3b", 0, 0, 0.5], ["Sc", "6c", 0, 0, 0.2477], ["Pd", "6c", 0, 0, 0.1305], ["Pd", "6c", 0, 0, 0.3858]], "relaxed_in": "r²SCAN", "starting_structure": "a calculated one from the Alexandria database"}, "values": {"unscreened_plasma_energy_of_free_electrons_eV": 5.37, "least_unscreened_plasma_energy_over_polarisations_eV": 4.98, "polarisation_of_plasmon_and_onset": "across c", "lowest_plasmon_eV": 10.65, "interband_onset_eV": null, "reflectance_percent": {"450 nm": 39, "550 nm": 47, "633 nm": 59, "650 nm": 62}, "permittivity_at_633_nm": {"ε1": -5.8, "ε2": 7.2}, "interband_ε2": {"0.5 eV": 42, "0.75 eV": 30, "1 eV": 30, "1.25 eV": 19, "1.5 eV": 10, "2 eV": 6.7, "3 eV": 4.7, "5 eV": 11}, "plasmonic_quality_−ε1/ε2_at_633_nm": 0.81, "colour_CIELAB": {"L*": 75, "a*": 4, "b*": 12, "C*": 13}, "sunlight_absorbed_by_an_opaque_piece_percent": 36, "daylight_through_a_10_nm_film_percent": 49, "width_of_hyperbolic_range_eV": 0.0, "absorption_of_a_small_sphere_in_water_um2_per_um3": {"400 to 700 nm": 34, "700 to 1350 nm": 5.5}, "mean_interband_ε2_from_800_to_2500_nm": 25}, "ground_state": {"method": "r²SCAN", "program": "dft", "energy_above_hull_meV_per_atom": 33, "magnetic_order": "none"}, "notes_on_the_results": {"notes": ["The free electrons' plasma energy is 5.37 eV (5.5 across c and 5.0 along c). The plasmon is given for light polarised across c, where the crystal conducts best. That polarisation's ε₁ first rises through zero at 2.97 eV, but with an ε₂ of 5.0 that is too damped to count as a plasmon. With such a loss a zero counts only if its width is under a fifth of its energy, and this one's width is 1.16 eV. The lowest zero that is sharp, or has little loss, is the plasmon at 10.65 eV.", "Up to 8 eV, the mean ε₂ of the transitions between bands has a local peak of 13 at 4.7 eV. For light polarised across c, the ε₂ of the transitions between bands is already over 1 at 0.3 eV, the lowest energy that is looked at, so no onset is given. A clear window, in which it stays under 1 just above the plasmon, is looked for only where the plasmon lies under 5 eV.", "At 633 nm, depending on the polarisation, it reflects 58% across c and 62% along c, a contrast of 5 points by the unrounded values.", "Between 0.5 and 5 eV, a small sphere of it in water absorbs with its most prominent peak at 2.88 eV, where its cross-section for each volume is 44 μm² per μm³ and ε is −0.75 + 5.5i for the polarisation that absorbs most. The sphere's plasmon needs ε₁ near −3.5 and a small ε₂.", "From 4.79 eV to 4.88 eV, ε₁ is negative for one polarisation and positive for another, and that is the widest of several such stretches. But to count as hyperbolic it has to be larger in size than ε₂ in both, and no such range is 0.05 eV wide. Within that stretch it comes nearest at 4.82 eV, where ε is −0.51 + 13i across c and 0.54 + 12i along c.", "The remaining notes are on the crystal's structure and ground state.", "The crystal lies 33 meV per atom above another structure of this formula, one built by analogy with a form of LiSc₃Pd₄, in space group P4/mmm."]}, "run_times": {"this_property": ["r²SCAN single point with independent-particle optics (8 atoms, 500 k-points, 144 bands, k·p interpolation between the k-points): 85 s on 4 vCPUs (AMD EPYC)."]}}